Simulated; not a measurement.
{"formula": "MgFeAl6Si2O12(BO3)2", "space_group": "Pmc2_1", "property": "magnetic ground state among collinear orders", "method": {"name": "r²SCAN+U (U = 2.5 eV on Fe)", "program": "dft", "known_error": "On oxides and halides with a U in our tests, it told rightly whether a magnet has a net moment or is an antiferromagnet in 158 of 184, missed measured ordered moments by 0.3 μB on average, and gave an order to 10 of 11 that really have none. Its competing phases and elements may have used any of our builds. Put on one zero, their energies agreed within 0.13 meV per atom in nine of ten, but about one magnetic run in fifty ended in another state."}, "notes": ["The moments are spins alone, and a site's is that within a sphere whose radius is about 0.4 of its atom's shortest bond.", "A label such as O8 counts that element's sites, in the structure's order.", "In our tests on oxides, the gap in r²SCAN with a U missed measured ones by 0.5 eV on average, and was about as often too wide as too narrow."], "caution": "Some of these results are doubtful; see the notes after them.", "values": {"magnetic_order": "antiferromagnetic", "kind_of_order_is_decided_in_this_method": true, "net_moment_μB_per_formula_unit": 0.0, "site_moments_μB": {"Fe": [3.39, -3.39], "O8": [0.03, -0.03], "O10": [0.03, -0.03], "O12": [0.03, -0.03]}, "list_of_orders": [{"order": "the ground state's order (spins opposed in all of the Fe–Fe pairs at 5.76 Å, all at 6.34 Å and all at 9.11 Å)", "energy_meV_per_magnetic_atom": -1.5}, {"order": "spins opposed in all of the Fe–Fe pairs at 5.76 Å, all at 6.34 Å and none at 9.11 Å", "energy_meV_per_magnetic_atom": -1.5}, {"order": "spins opposed in all of the Fe–Fe pairs at 5.76 Å, half at 6.34 Å and half at 9.11 Å", "energy_meV_per_magnetic_atom": -1.3}, {"order": "spins opposed in all of the Fe–Fe pairs at 5.76 Å, none at 6.34 Å and all at 9.11 Å", "energy_meV_per_magnetic_atom": -1.1}, {"order": "parallel spins", "energy_meV_per_magnetic_atom": 0}]}, "structure": {"cell": {"a": 5.756, "b": 10.359, "c": 11.04}, "sites": [["Mg", "2a", 0, 0.1565, -0.0002], ["Fe", "2b", 0.5, 0.3495, 0.4372], ["Al", "2a", 0, 0.0243, 0.7718], ["Al", "2b", 0.5, 0.4771, 0.6683], ["Al", "4c", 0.2497, 0.248, 0.2184], ["Al", "4c", 0.2495, 0.251, 0.72], ["Si", "2a", 0, 0.1828, 0.4562], ["Si", "2b", 0.5, 0.3132, 0.9832], ["B", "2a", 0, 0.5005, 0.7209], ["B", "2b", 0.5, 0.0025, 0.7185], ["O", "2a", 0, 0.0244, 0.4311], ["O", "2a", 0, 0.1298, 0.1964], ["O", "2a", 0, 0.2039, 0.8192], ["O", "2a", 0, 0.2254, 0.5986], ["O", "2a", 0, 0.3697, 0.2158], ["O", "2b", 0.5, 0.1272, 0.2213], ["O", "2b", 0.5, 0.2756, 0.8402], ["O", "2b", 0.5, 0.2981, 0.6226], ["O", "2b", 0.5, 0.3661, 0.2376], ["O", "2b", 0.5, 0.4714, 0.0099], ["O", "4c", 0.2048, 0.4321, 0.7222], ["O", "4c", 0.2278, 0.2393, 0.3883], ["O", "4c", 0.2717, 0.255, 0.0482], ["O", "4c", 0.2949, 0.0705, 0.7183]], "relaxed_in": "r²SCAN+U (U = 2.5 eV on Fe)", "starting_structure": "a calculated one from the Materials Project"}, "ground_state": {"method": "r²SCAN+U", "program": "dft", "energy_above_hull_meV_per_atom": 0}, "notes_on_the_results": {"notes": ["By their coarse meshes of k-points, the list's energies can be several meV off.", "Spins are opposed in all of the Fe–Fe pairs at 5.76 Å and in all at 6.34 Å. The spins form alternating (102) layers, 4.0 Å apart.", "This is the lowest state found from 11 collinear starts. The list's distances and energies, per Fe, are from rougher runs with fewer k-points, on the structure relaxed from parallel spins. With the full k-points, and relaxed only where that promised a gain, this state lies 1.5 meV per Fe below parallel spins. Relaxing this order promised next to no gain, so its structure is the one to which the parallel start relaxed. The list leaves out further states, from −1.1 up.", "The electrons with a U may settle in several states, and this is the lowest that a search found in this cell."]}}